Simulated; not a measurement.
{"formula": "Rb2Cd(CO3)2", "space_group": "R-3m", "property": "effective masses", "method": {"name": "r²SCAN without spin–orbit coupling or phonons, as the bare bands' conductivity masses, averaged over each edge's carriers at 300 K", "program": "The DFT code and BoltzTraP2 26.3.1", "known_error": "In our tests against HSE06 with spin–orbit coupling, r²SCAN's mean masses were 8% off for the electrons of 12 semiconductors and 13% off for the holes of nine, which were mostly too light."}, "notes": ["A carrier's mass is the harmonic mean over directions.", "The distance to the next band is the least at one k-point, among the states within 0.1 eV of the edge.", "The remaining notes are on the crystal's structure and ground state.", "The gap in r²SCAN is typically 20 to 30% too narrow, by our tests."], "values": {"electron_mass_mₑ": 0.63, "electron_masses_by_direction_mₑ": {"in the ab plane": 0.49, "along c": 1.4}, "electron_density_of_states_mass_mₑ": 0.68, "effective_density_of_conduction_states_at_300_K_per_cm3": 1.4e+19, "conduction_bottom_at": "Γ", "distance_to_the_next_conduction_band_eV": 1.95, "hole_mass_mₑ": 2.6, "hole_masses_by_direction_mₑ": {"in the ab plane": 1.8, "along c": 40}, "hole_density_of_states_mass_mₑ": 3.5, "effective_density_of_valence_states_at_300_K_per_cm3": 1.7e+20, "valence_top_at": "Γ", "distance_to_the_next_valence_band_eV": 0.08}, "structure": {"cell": {"a": 5.425, "c": 18.507}, "sites": [["Rb", "6c", 0, 0, 0.2093], ["Cd", "3a", 0, 0, 0], ["C", "6c", 0, 0, 0.4059], ["O", "18h", 0.1374, 0.8626, 0.5924]], "relaxed_in": "r²SCAN", "starting_structure": "a calculated one, made by putting other elements into a structure from the Materials Project or the Crystallography Open Database and relaxing it with the learned potential PET-OMat"}, "ground_state": {"method": "r²SCAN", "program": "dft", "energy_above_hull_meV_per_atom": 9, "magnetic_order": "none"}, "run_times": {"this_property": ["r²SCAN single point with band energies, 3 runs (11 atoms, 108 k-points): from 9 s (bands at 49 k-points) to 19 s (bands at 88 k-points) on 4 vCPUs (Intel Xeon), summing to 41 s.", "r²SCAN single point with band energies, 2 runs (11 atoms, 108 k-points, bands at 320 k-points): 9 s each on 16 vCPUs (Intel Xeon).", "BoltzTraP2, band interpolation and Boltzmann transport (11 atoms, 3 bands, 211 irreducible k-points): 4 s on 4 vCPUs (AMD EPYC).", "Together these used 7.8 vCPU-minutes."]}}